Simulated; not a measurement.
{"formula": "CaMnF4", "space_group": "I4/mcm", "property": "effective masses", "method": {"name": "r²SCAN+U without spin–orbit coupling or phonons, as the bare bands' conductivity masses, averaged over each edge's carriers at 300 K", "program": "Our DFT code and BoltzTraP2 26.3.1"}, "notes": ["A carrier's mass is the harmonic mean over directions.", "The distance to the next band is the least at one k-point, among the states within 0.1 eV of the edge.", "The moments are held in their order, which a real crystal may have lost at 300 K. Another order, even of nearly the same energy, can halve or double a heavy mass.", "These masses can depend strongly on the U, and with the same U two codes differed by a quarter in one of our tests. Real carriers in such a crystal may hop as small polarons, which are left out.", "Coordinates of k are in the reciprocal axes of the conventional cell.", "The remaining notes are on the crystal's structure and ground state.", "In our tests on five chlorides and bromides, the gap in r²SCAN with a U was up to 1.5 eV too narrow. We have tested no fluoride, whose gap may be several eV too narrow.", "r²SCAN+U can choose the wrong magnetic order, or give one to a crystal that really has none."], "caution": "Some of these results are doubtful; see the notes after them.", "structure": {"cell": {"a": 5.343, "c": 10.664}, "sites": [["Ca", "4a", 0, 0, 0.25], ["Mn", "4d", 0, 0.5, 0], ["F", "16l", 0.2206, 0.7206, 0.1231]], "relaxed_in": "r²SCAN+U (U = 1.7 eV on Mn)", "starting_structure": "a calculated one from the Materials Project"}, "values": {"electron_mass_mₑ": 0.57, "electron_masses_by_direction_mₑ": {"in the ab plane": 0.56, "along c": 0.59}, "electron_density_of_states_mass_mₑ": 0.57, "effective_density_of_conduction_states_at_300_K_per_cm3": 1.1e+19, "conduction_bottom_at": "Γ", "distance_to_the_next_conduction_band_of_its_spin_eV": 1.03, "hole_mass_mₑ": 14, "hole_masses_by_direction_mₑ": {"in the ab plane": 33, "along c": 6.7}, "hole_density_of_states_mass_mₑ": 14, "effective_density_of_valence_states_at_300_K_per_cm3": 1.3e+21, "valence_top_at": "zone-boundary point k = (0.5, 0.5, 0)", "distance_to_the_next_valence_band_of_its_spin_eV": 0.74}, "ground_state": {"method": "r²SCAN+U", "program": "our DFT code", "energy_above_hull_meV_per_atom": 24, "magnetic_order": "antiferromagnetic"}, "repeats": [{"of": "a calculation of effective masses", "report": ["Carrier masses, on the structure that our DFT code relaxed, by BoltzTraP2 on VASP's bands in r²SCAN+U without spin–orbit coupling, whose gap is 4.36 eV. They are averaged over the carriers in all of a band edge's valleys at 300 K, with one relaxation time. Below, k is in the reciprocal axes of the conventional cell.", "Electrons, whose edge lies at Γ: 0.56 mₑ in the ab plane and 0.59 along c, with a harmonic mean of 0.57. Their density-of-states mass, with all bands and valleys, is 0.57 mₑ. At the edge's own wavevector, the next band of its spin lies 1.15 eV higher. Among the states within 0.1 eV of the edge, that vertical distance falls to about 1.05 eV.", "Holes, whose edge lies at the zone-boundary point k = (0.5, 0.5, 0): 39.2 mₑ in the ab plane and 8.04 along c, with a harmonic mean of 17.1. Their density-of-states mass, with all bands and valleys, is 15.9 mₑ. At the edge's own wavevector, the next band of its spin lies 0.91 eV lower. Among the states within 0.1 eV of the edge, that vertical distance falls to about 0.70 eV.", "Each run chooses its own uniform k-mesh, which here has 392 points, so part of any difference from another run may be the mesh's.", "These masses can depend strongly on the U, and with the same U two codes differed by a quarter in one of our tests. Real carriers in such a crystal may hop as small polarons, which are left out."], "run_times": {"this_calculation": ["Our DFT code, r²SCAN+U single point, 2 runs (12 atoms, spin-polarised): 12 s (75 k-points) and 23 s (245 k-points) on 4 vCPUs (AMD EPYC).", "BoltzTraP2, band interpolation and Boltzmann transport (12 atoms, 4 bands, 278 irreducible k-points): 5 s on 4 vCPUs (Intel Xeon)."]}}], "notes_on_the_results": {"notes": ["The remaining notes are on the crystal's structure and ground state.", "Another structure of this formula, one from Alexandria in space group C2/c, lies 12 meV per atom below the crystal."], "on_the_method": {"known_error": "We have no test on magnets or on bands as narrow as its holes', whose masses depend strongly on the functional and the U, and whose real carriers often hop as small polarons."}}, "run_times": {"this_property": ["Our DFT code, r²SCAN+U single point with band energies, 5 runs (12 atoms, 245 k-points, spin-polarised): from 15 s (bands at 80 k-points) to 36 s (bands at 320 k-points) on 16 vCPUs (AMD EPYC), summing to 2.0 min.", "BoltzTraP2, band interpolation and Boltzmann transport (12 atoms, 4 bands, 350 irreducible k-points): 5 s on 4 vCPUs (Intel Xeon).", "Together these used 33 vCPU-minutes."]}}